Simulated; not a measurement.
{"formula": "K4PaNp3S8", "space_group": "R-3m", "property": "magnetic ground state among collinear orders", "method": {"name": "r²SCAN+rVV10", "program": "dft", "known_error": "On compounds of Ce, Yb and the actinides in our tests, it told rightly whether a magnet has a net moment or is an antiferromagnet in 29 of 41, and gave moments to 30 of 43 that have no magnetic order."}, "notes": ["The moments are spins alone, and a site's is that within a sphere whose radius is about 0.4 of its atom's shortest bond.", "A label such as S1 counts that element's sites, in the structure's order.", "The values with spin–orbit coupling rest on a further run, with no atom moved and the spins started along c. All the others leave it out. A small change in an actinide's spin doesn't show that the coupling matters little.", "The polarisation is averaged over about 0.1 eV.", "Few compounds of Pa have been made, so a missing competing phase is likelier than usual.", "A partly filled 5f shell has several states in r²SCAN, and a calculation can end in one that is up to 0.1 eV per atom above the lowest, with another gap and another ranking of the magnetic orders.", "The moments on protactinium and neptunium are the spins alone, without the orbital moment, which opposes the spin and is usually as large or larger. The real moments on protactinium and neptunium, and their order, may be quite different, or they may vanish.", "r²SCAN+rVV10 can give a metal moments that are too large, or that the real one lacks, and can choose the wrong order."], "caution": "Some of these results are doubtful; see the notes after them.", "values": {"magnetic_order": "ferromagnetic", "kind_of_order_is_decided_in_this_method": false, "net_moment_μB_per_formula_unit": 14.0, "magnetisation_T": 0.38, "site_moments_μB": {"Pa": 1.09, "Np": 3.69, "S1": -0.04}, "spin_polarisation_at_fermi_level_percent": 100, "whole_band_gap_of_the_insulating_spin_eV": 3.28, "with_spin_orbit": {"sizes_of_spin_moments_μB": {"Pa": 1.04, "Np": 3.54}, "net_spin_moment_μB_per_formula_unit": 13.53}, "without_it_on_the_same_k_points": {"sizes_of_spin_moments_μB": {"Pa": 1.09, "Np": 3.69}, "net_spin_moment_μB_per_formula_unit": 14.0}, "list_of_orders": [{"order": "parallel spins", "energy_meV_per_magnetic_atom": 0}, {"order": "spins opposed in none of the Np–Pa pairs at 4.09 Å and all at 7.69 Å", "energy_meV_per_magnetic_atom": 3.8}, {"order": "spins opposed in 1/3 of the Np–Pa pairs at 4.09 Å and 1/6 at 7.69 Å", "energy_meV_per_magnetic_atom": 19.3}, {"order": "spins opposed in 1/3 of the Np–Pa pairs at 4.09 Å and 1/3 at 7.69 Å", "energy_meV_per_magnetic_atom": 20}]}, "structure": {"cell": {"a": 8.185, "c": 21.942}, "sites": [["K", "3a", 0, 0, 0], ["K", "9e", 0.5, 0, 0], ["Pa", "3b", 0, 0, 0.5], ["Np", "9d", 0.5, 0, 0.5], ["S", "6c", 0, 0, 0.2369], ["S", "18h", 0.1634, 0.8366, 0.5698]], "relaxed_in": "r²SCAN+rVV10", "starting_structure": "a calculated one from the Alexandria database"}, "ground_state": {"method": "r²SCAN+rVV10", "program": "dft", "energy_above_hull_meV_per_atom": 17}, "notes_on_the_results": {"notes": ["By their coarse meshes of k-points, the list's energies can be several meV off.", "The magnetic order is undecided, since the lowest states are too close to rank with confidence. One of them has opposed spins and no net moment, and the values are for another.", "This is the lowest state found from 14 collinear starts. The list's distances and energies, per Pa or Np atom, are from rougher runs with fewer k-points, on the structure relaxed from parallel spins. With the full k-points, and relaxed only where that promised a gain, the best other state lies 3.8 meV per Pa or Np atom higher. The list leaves out further states, from +30 up.", "The ground state's Fermi level lies about 0.3 eV above a gap of about 0.5 eV, with 2 electrons between them for every 16 atoms. It is a half-metal, with its gap in the minority spin. r²SCAN puts the filled 5f levels of protactinium and neptunium too high and the empty ones too low, which can close a gap, and then makes its magnetic order and spin polarisation unreliable.", "Spin–orbit coupling takes the ground state's density of states at the Fermi level from 0.28 to 0.45 per eV per atom."]}}